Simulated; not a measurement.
{"formula": "Nb3CrB7", "space_group": "Cmcm", "property": "magnetic moments under pressure", "method": {"name": "r²SCAN, from cells of slightly less and more volume with the shape and atoms relaxed, at 0 K", "program": "dft", "known_error": "In our tests of r²SCAN on three strongly magnetic metals, the net moment's fall with pressure was within 12% of the measured one in two of them, but three times too small in YFe₂, and in 29 crystals whose d ln m/d ln V was 1 or more, another meta-GGA found no magnetic order in half, and typically differed by a factor of two in the rest."}, "notes": ["The remaining notes are on the crystal's structure and ground state.", "r²SCAN puts the magnetic metals Cr, Fe and Co too low in energy beside many of their compounds, so one that has been made can seem unstable, most of all where that element is among its competing phases.", "r²SCAN can give a metal moments that are too large, or that the real one lacks, and can choose the wrong order."], "values": {"log_moment_slope_with_log_volume": 2.92, "hydrostatic_bulk_modulus_GPa": 283}, "structure": {"cell": {"a": 3.175, "b": 14.369, "c": 8.883}, "sites": [["Nb", "4c", 0, 0.2481, 0.25], ["Nb", "8f", 0, 0.1071, 0.5528], ["Cr", "4c", 0, 0.0474, 0.25], ["B", "4c", 0, 0.4345, 0.25], ["B", "8f", 0, 0.2724, 0.5331], ["B", "8f", 0, 0.3668, 0.6512], ["B", "8f", 0, 0.4852, 0.593]], "relaxed_in": "r²SCAN", "starting_structure": "a calculated one from the Alexandria database"}, "ground_state": {"method": "r²SCAN", "program": "dft", "energy_above_hull_meV_per_atom": 1, "magnetic_order": "ferromagnetic"}, "notes_on_the_results": {"notes": ["With 2% less and more volume (steps of 0.02 in ln V), and the shape and atoms relaxed, in the same magnetic order, the pressure changes by +5.89 and −5.41 GPa, which is a bulk modulus of 283 GPa. Each 1% of volume changes a by 0.34%, b by 0.34% and c by 0.32%.", "The integral of the spin density's size, which is 0.14 μB per atom, changes by −5.67% when squeezed and by +6.02% when stretched, so d ln m/d ln V is 2.92. The net moment changes by −0.045 and +0.046 μB per formula unit."]}, "run_times": {"this_property": ["r²SCAN relaxation in a fixed cell, 6 runs (22 atoms, 540 k-points, spin-polarised): from 33 s to 86 s (both of those: 4 steps) on 16 vCPUs, summing to 5.8 min."]}}